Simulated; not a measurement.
{"material": "amorphous La₅₀Nb₃₇Ta₁₃ oxide", "nominal_atomic_percent": {"La": 16.67, "Nb": 12.33, "O": 66.67, "Ta": 4.33}, "how_its_cells_were_made": "The learned potential PET-MAD-S 1.6 cooled 6 melts of about 101 atoms (starting temperature 3400 to 4200 K) at 75 to 93 K/ps, with its pressure corrected to DFT's, to 45% of their starting temperature, and then to 300 K in a few ps. VASP, in r²SCAN+rVV10 without spin, then relaxed each glass's atoms and volume at 0 K. Springs kept the hot anions from pairing. So fast a quench leaves more disorder than a real glass has, and the composition may really crystallise or unmix.", "cell": "Number 1 of 6. One cell's values scatter about the glass's.", "atoms_in_the_cell": {"La": 17, "Nb": 13, "O": 68, "Ta": 4}, "structure": {"method": "A learned potential's quench, last relaxed in r²SCAN+rVV10 by our DFT code.", "cubic_cell_side_angstrom": 11.342, "positions_angstrom": {"La": [[10.27, 5.04, 2.9], [7.22, 6.74, 4.59], [6.46, 10.4, 3.89], [2.29, 3.66, 8.21], [8.12, 1.77, 1.33], [2.07, 5.05, 0.24], [7.54, 7.07, 0.43], [9.51, 10.36, 10.47], [6.2, 1.9, 9.31], [6.21, 9.25, 8.31], [3.86, 7.27, 6.16], [11.23, 1.56, 4.71], [2.39, 10.29, 10.59], [3.78, 1.33, 2.54], [9.74, 3.36, 7.87], [11.24, 8.82, 5.55], [3.77, 8.18, 2.5]], "Nb": [[0.24, 1.81, 11.1], [3.21, 4.97, 3.41], [5.31, 4.43, 0.88], [1.19, 10.39, 2.65], [6.18, 10.28, 0.34], [3.94, 0.13, 6.57], [5.45, 5.5, 9.09], [1.1, 7.64, 8.6], [10.04, 4.43, 10.94], [9.37, 9.03, 2.68], [0.95, 0.2, 7.68], [8.67, 0.12, 6.99], [0.73, 5.37, 5.71]], "O": [[1.6, 6.03, 9.37], [6.35, 5.11, 2.14], [11.23, 3.43, 0.94], [8.71, 5.21, 6.79], [5.68, 0.15, 1.77], [6.64, 4.14, 8.73], [11.22, 3.92, 4.86], [5.38, 0.29, 7.87], [2.79, 6.69, 4.07], [6.25, 2.93, 0.23], [9.05, 2.0, 5.85], [5.04, 7.18, 8.28], [7.37, 0.37, 10.89], [5.91, 8.72, 1.44], [0.3, 4.81, 7.39], [2.06, 7.63, 0.67], [8.74, 4.79, 0.83], [6.47, 3.17, 5.84], [10.45, 11.15, 6.3], [7.31, 9.15, 10.54], [8.26, 1.46, 8.25], [0.09, 8.5, 10.1], [10.71, 10.45, 3.48], [11.19, 8.1, 2.54], [5.59, 5.95, 11.02], [1.86, 9.29, 3.97], [0.53, 9.96, 0.84], [10.23, 0.82, 0.63], [1.5, 7.2, 6.66], [2.52, 4.66, 5.66], [8.59, 7.19, 2.63], [9.69, 5.4, 9.37], [0.68, 9.68, 7.67], [3.85, 5.88, 1.82], [2.63, 0.38, 8.52], [10.92, 6.56, 4.78], [4.54, 0.32, 4.8], [9.46, 2.52, 3.25], [10.38, 7.57, 7.72], [1.52, 4.7, 2.79], [2.98, 10.35, 1.74], [6.91, 1.81, 3.43], [8.23, 4.66, 4.1], [1.51, 0.84, 3.14], [9.45, 2.77, 10.32], [7.56, 7.72, 6.79], [8.59, 10.1, 8.25], [4.8, 10.38, 10.47], [3.74, 3.48, 1.54], [3.88, 2.32, 6.86], [0.66, 3.39, 9.92], [0.11, 0.46, 9.58], [5.39, 8.32, 4.32], [7.37, 6.7, 9.29], [8.19, 10.35, 1.97], [4.36, 4.9, 7.42], [4.21, 9.63, 6.72], [2.62, 8.53, 9.01], [8.59, 9.0, 4.38], [9.56, 8.49, 0.61], [4.0, 4.34, 10.0], [3.94, 3.22, 4.14], [1.98, 0.22, 6.02], [11.16, 6.02, 0.49], [1.92, 1.27, 0.25], [7.26, 10.98, 5.97], [5.04, 5.47, 4.88], [0.36, 2.02, 7.22]], "Ta": [[4.72, 3.76, 5.85], [0.19, 7.92, 0.64], [7.98, 2.86, 4.52], [8.72, 6.67, 7.89]]}}, "density": {"method": "The volume that VASP's r²SCAN+rVV10 gave after the learned potential's quench.", "known_error": "It was 4% from the measured density (root mean square) in 45 oxide glasses and dense films.", "g_per_cm3": 6.12}, "thermal_conductivity": {"method": "Calculated by the harmonic theory of Allen and Feldman, in r²SCAN+rVV10 without spin, by our plane-wave PAW DFT code. That relaxed the cell's atoms again at its volume, to 0.003 eV/Å, and found its force constants by perturbation theory, at 500 eV and Γ. They were interpolated to 4×4×4 wavevectors, with the long-ranged forces of the Born charges. A mode's diffusivity sums its couplings to the others by the heat flux, and we gave that sum's delta function a Gaussian's standard deviation of 0.94 meV, which is four spacings of the lower half of the modes. The modes have Bose–Einstein statistics, and the structure is frozen at every temperature. Anharmonicity, the long free paths of sound waves, any electrons' heat and a film's interfaces are left out.", "known_error": "It usually reads low, and it failed its check on films. For about 55 bulk oxide glasses at room temperature, it gave a median 0.8 of the measured value, and 0.65 to 1.1 for eight in ten. About a quarter of those were measured as diffusivities, which we multiplied by our own heat capacities. For 19 oxide and nitride films the median was 0.8 too, but that range was 0.5 to 1.6, and it predicted the changes between one laboratory's films no better than assuming none. In–Zn and In–Ga–Zn oxides read 0.45 to 0.75, and no oxide of Hf or Zr could be checked. Other temperatures are nearly unchecked, and the cold values can be much lower still, as Si₃N₄'s was at 100 K.", "at_300_k_w_per_m_k": 0.751, "along_x_y_and_z_at_300_k_w_per_m_k": [0.737, 0.74, 0.776], "by_temperature_w_per_m_k": {"100 K": 0.413, "150 K": 0.544, "200 K": 0.637, "250 K": 0.703, "300 K": 0.751, "400 K": 0.81, "500 K": 0.844, "600 K": 0.864}}, "dielectric_response": {"method": "Perturbation theory in r²SCAN+rVV10 by our DFT code, on a shifted 2×2×2 mesh, with the ions' part from the harmonic modes at Γ. One soft mode can dominate that part in a cell.", "known_error": "These weren't themselves checked against measurements. In 356 oxide cells both constants were a median 2% above those of a method in VASP, whose static constant erred by about 25% against measured oxides. That one was 1.6 to 1.8 times too high for five of nine films with much La or Zr, and only 0.4 to 0.6 of the four highest measured constants, those of Nb₂O₅, SrTa₂O₆, LaLuO₃ and a bismuth borate.", "electronic_dielectric_constant": 4.42, "static_dielectric_constant": 27.5, "mean_born_charges_e": {"La": 4.4, "Nb": 5.41, "O": -2.47, "Ta": 5.6}}, "run_times": ["r²SCAN+rVV10 relaxation, perturbation theory with a field and Allen–Feldman sums in our DFT code (102 atoms): 712 s on 16 vCPUs (AMD EPYC)."]}